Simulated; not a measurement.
{"material": "amorphous La₉₅Zr₅ oxide", "nominal_atomic_percent": {"La": 37.62, "O": 60.4, "Zr": 1.98}, "how_its_cells_were_made": "The learned potential PET-MAD-S 1.6 cooled 6 melts of about 101 atoms (starting temperature 3600 to 3900 K) at 80 to 760 K/ps, with its pressure corrected to DFT's, to 45% of their starting temperature, and then to 300 K in a few ps. VASP, in r²SCAN+rVV10 without spin, then relaxed each glass's atoms and volume at 0 K. Springs kept the hot anions from pairing. So fast a quench leaves more disorder than a real glass has, and the composition may really crystallise or unmix.", "cell": "Number 5 of 6. One cell's values scatter about the glass's.", "atoms_in_the_cell": {"La": 38, "O": 61, "Zr": 2}, "structure": {"method": "A learned potential's quench, last relaxed in r²SCAN+rVV10 by our DFT code.", "cubic_cell_side_angstrom": 12.06, "positions_angstrom": {"La": [[3.22, 2.71, 0.0], [0.85, 8.83, 1.71], [10.81, 8.42, 10.71], [11.59, 4.58, 7.79], [3.4, 6.13, 2.43], [3.86, 9.87, 4.07], [2.29, 7.42, 8.14], [1.31, 10.96, 10.37], [9.22, 2.95, 2.37], [1.02, 5.68, 11.36], [9.98, 11.89, 9.13], [7.12, 2.58, 6.91], [10.58, 8.19, 7.6], [10.23, 1.63, 5.67], [3.76, 0.96, 6.16], [4.19, 11.28, 0.56], [0.75, 10.86, 6.65], [9.95, 9.81, 4.07], [3.25, 4.48, 5.83], [4.53, 10.42, 8.58], [0.73, 3.53, 2.77], [4.77, 4.64, 9.25], [8.56, 4.97, 9.52], [7.48, 10.86, 6.44], [4.12, 7.77, 11.28], [9.16, 5.28, 5.16], [9.98, 11.48, 0.78], [0.73, 6.96, 4.9], [6.96, 8.35, 2.53], [0.98, 0.12, 3.12], [9.94, 6.49, 1.86], [1.66, 1.94, 8.84], [6.59, 5.3, 0.53], [6.93, 11.93, 2.93], [11.05, 2.65, 11.44], [7.37, 8.6, 10.31], [7.1, 1.94, 11.42], [5.73, 7.49, 6.34]], "O": [[11.67, 10.15, 8.87], [11.95, 0.78, 10.06], [3.88, 8.95, 6.85], [7.77, 5.02, 2.72], [8.33, 3.75, 11.92], [8.16, 1.1, 1.39], [10.73, 4.43, 9.99], [11.01, 4.35, 1.34], [8.69, 0.85, 7.35], [5.2, 2.95, 5.06], [2.47, 1.76, 1.98], [7.96, 3.0, 4.56], [3.02, 0.57, 10.93], [4.27, 6.04, 7.42], [4.98, 3.9, 2.48], [8.72, 7.57, 3.86], [8.51, 10.19, 2.19], [11.9, 10.11, 11.89], [2.46, 10.66, 2.01], [0.15, 7.03, 9.31], [0.67, 8.59, 6.55], [8.24, 7.29, 0.48], [4.79, 0.38, 4.03], [1.34, 3.34, 10.66], [5.45, 10.18, 2.16], [11.44, 10.64, 2.5], [5.38, 9.9, 10.87], [11.55, 7.22, 0.39], [6.87, 3.38, 9.04], [2.63, 2.35, 4.5], [11.58, 11.97, 5.03], [6.18, 6.34, 10.37], [5.15, 1.19, 1.3], [1.85, 5.14, 3.96], [3.04, 6.06, 10.1], [2.43, 8.05, 3.54], [2.36, 7.38, 0.56], [1.47, 5.54, 6.86], [3.55, 2.96, 7.71], [11.95, 2.24, 7.31], [9.05, 7.28, 9.24], [11.42, 7.8, 3.24], [9.27, 1.14, 10.87], [8.53, 11.87, 4.58], [2.11, 4.53, 1.13], [11.2, 1.46, 1.63], [6.22, 9.35, 4.81], [5.69, 0.19, 7.21], [2.33, 11.33, 5.01], [5.27, 3.62, 11.42], [10.75, 3.56, 4.2], [6.58, 9.2, 8.09], [9.28, 4.04, 7.27], [2.42, 11.88, 8.01], [6.97, 5.26, 5.92], [4.91, 6.0, 4.39], [2.83, 9.19, 9.76], [5.27, 7.06, 1.26], [9.67, 9.94, 6.53], [10.84, 6.33, 6.28], [9.12, 10.18, 10.61]], "Zr": [[4.17, 2.07, 3.12], [6.26, 4.44, 4.12]]}}, "density": {"method": "The volume that VASP's r²SCAN+rVV10 gave after the learned potential's quench.", "known_error": "It was 4% from the measured density (root mean square) in 45 oxide glasses and dense films.", "g_per_cm3": 6.09}, "thermal_conductivity": {"method": "Calculated by the harmonic theory of Allen and Feldman, in r²SCAN+rVV10 without spin, by our plane-wave PAW DFT code. That relaxed the cell's atoms again at its volume, to 0.003 eV/Å, and found its force constants by perturbation theory, at 500 eV and Γ. They were interpolated to 4×4×4 wavevectors, with the long-ranged forces of the Born charges. A mode's diffusivity sums its couplings to the others by the heat flux, and we gave that sum's delta function a Gaussian's standard deviation of 0.78 meV, which is four spacings of the lower half of the modes. The modes have Bose–Einstein statistics, and the structure is frozen at every temperature. Anharmonicity, the long free paths of sound waves, any electrons' heat and a film's interfaces are left out.", "known_error": "It usually reads low, and it failed its check on films. For about 55 bulk oxide glasses at room temperature, it gave a median 0.8 of the measured value, and 0.65 to 1.1 for eight in ten. About a quarter of those were measured as diffusivities, which we multiplied by our own heat capacities. For 19 oxide and nitride films the median was 0.8 too, but that range was 0.5 to 1.6, and it predicted the changes between one laboratory's films no better than assuming none. In–Zn and In–Ga–Zn oxides read 0.45 to 0.75, and no oxide of Hf or Zr could be checked. Other temperatures are nearly unchecked, and the cold values can be much lower still, as Si₃N₄'s was at 100 K.", "at_300_k_w_per_m_k": 0.713, "along_x_y_and_z_at_300_k_w_per_m_k": [0.734, 0.695, 0.711], "by_temperature_w_per_m_k": {"100 K": 0.431, "150 K": 0.558, "200 K": 0.635, "250 K": 0.683, "300 K": 0.713, "400 K": 0.748, "500 K": 0.766, "600 K": 0.776}}, "dielectric_response": {"method": "Perturbation theory in r²SCAN+rVV10 by our DFT code, on a shifted 2×2×2 mesh, with the ions' part from the harmonic modes at Γ. One soft mode can dominate that part in a cell.", "known_error": "These weren't themselves checked against measurements. In 356 oxide cells both constants were a median 2% above those of a method in VASP, whose static constant erred by about 25% against measured oxides. That one was 1.6 to 1.8 times too high for five of nine films with much La or Zr, and only 0.4 to 0.6 of the four highest measured constants, those of Nb₂O₅, SrTa₂O₆, LaLuO₃ and a bismuth borate.", "electronic_dielectric_constant": 4.27, "static_dielectric_constant": 24.9, "mean_born_charges_e": {"La": 4.03, "O": -2.66, "Zr": 4.55}}, "notes_on_the_results": {"remarks": ["4 of the 6 melts showed Bragg peaks at first, and ended amorphous only when cooled again, faster."]}, "run_times": ["r²SCAN+rVV10 relaxation, perturbation theory with a field and Allen–Feldman sums in our DFT code (101 atoms): 909 s on 16 vCPUs (AMD EPYC)."]}